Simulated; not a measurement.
{"what": "The least recoil energy that knocks F off a surface, as in sputtering and in the ion step of plasma atomic layer etching", "surface": "bare TiN(100), then modified (added F: 4 in the cell, or 5.6 per nm²)", "kick": "It's given to the F atom, along the outward normal.", "series": "Other records change the material, its ending, the modifier, its coverage, the kicked atoms or the angle.", "method": "Born–Oppenheimer molecular dynamics in plane-wave PAW DFT, with r²SCAN in VASP, a cutoff of 400 eV and no dipole correction. It has a shifted 2×2 mesh, Gaussian smearing of 0.2 eV, whose free energy it follows, and the PAW files F, N and Ti_pv.", "search": "The kicked atoms are given one common velocity, and the rest start still, at 0 K. Velocity Verlet moves them on VASP's forces, with no thermostat and a time step that keeps each move under about 0.1 Å. As bonds stretch, the electrons are solved again from spin-polarised starts, and a lower state is taken. A trial near the threshold then goes back to about where that state became the lower. The energy that it still gains is added to the outward motion of the kicked atoms and their ligands. A trial ends once the leading atom has turned back, or has come clear, with whatever it carries, by 2.5 Å more than the covalent radii's sum and at least 4 Å, or by 0.8 Å less once it's over the whole slab and pulled by under 0.2 eV/Å. One that does neither in 1.6 ps or 700 steps, or that nears the slab's next image, counts as not leaving. One that is clear counts as leaving if it has energy to spare. That is its kinetic energy along the normal, less the binding that remains and the numerical drift of the total energy, of which a hot molecule, or one with atoms that weren't kicked, is charged only its rise's share. The binding comes from the slab and the fragment calculated apart, each neutral and as it stands. Kicks are tried until one that takes it off and one that doesn't lie within 6%. That assumes that a stronger kick never does less, which can fail where the atom runs into others or can take them with it. Where that seemed likely, a weaker kick was tried too.", "limits": "This is one site and one direction, and counts only the first flight. What leaves is taken to be neutral, and the electrons stay in their lowest state that was found. Their total spin is free to change, which a real flight may be too quick for, and would then cost more. There are no vibrations, which would spread the threshold, and no spin–orbit coupling, which would lower it for a heavy open-shell atom. It isn't the ion energy at which sputtering begins, since an ion passes on only part of its energy, and that has to be turned outwards.", "check_against_measurements": "Three thresholds in r²SCAN were checked against electron-beam damage. A threshold's largest part is the energy to free an atom, which was checked by 24 elements' cohesive energies, without zero-point or spin–orbit terms. In r²SCAN those are a mean of 0.36 eV (6%) off, and the differences between elements 0.51 eV (25%), of which 94% have the right sign. The three thresholds meet the marks that were set beforehand, and those differences miss theirs, of 20%. Neither check has a surface of this sort, so it's unchecked.", "slab": "Ti₃₂F₄N₃₂, over 71 Å². The slab was cut from the bulk crystal, with 4 atomic layers. The lowest 2 are held at the bulk's places. The modified layer is the lowest, in r²SCAN+rVV10 in our DFT code, of those that learned potentials proposed after 7,416 trial structures. A plasma leaves a layer that is less ordered, and often thicker. Its lattice is r²SCAN+rVV10's, from our DFT code. Its free atoms were relaxed in r²SCAN in VASP, to a largest force of 0.02 eV/Å.", "threshold_in_r²SCAN": {"eV": 6.34, "between_eV": [6.28, 6.625], "found": "where the spare energy vanishes, by interpolation", "the_F_leaves_just_above_it_as": "F", "ratio_to_the_frozen_removal_energy": 1.05}, "doubts": ["Some of these results are doubtful; see the notes after them."], "the_kicked_atoms": {"about": "In r²SCAN, before the kick. Bonds are judged by distance, up to 1.25 times the covalent radii's sum, but none is counted between a compound's cations, and only one for an H on a non-metal. Bader's charges scatter by about 0.1 e between like atoms.", "kicked_mass_Da": 19.0, "depth_of_the_F_under_the_highest_atom_Å": 0.0, "bonds_to_the_rest_Å": {"F–Ti": [1.79]}, "Bader_charges_e": {"the_kicked_F": -0.63, "mean_of_the_atoms_that_hold_it": {"Ti": 2.03}}}, "frozen_removal_energy": {"about": "The energy to take the kicked atoms far away with every atom frozen, theirs and the slab's, as single points on the r²SCAN structure. The slab and the free atoms are each neutral, and each the lowest that a few starting spins led to. The other methods start from r²SCAN's electronic states, and only rVV10 has long-range dispersion. Nothing relaxes, so it's more than a desorption energy.", "eV": {"r²SCAN": 6.03, "r²SCAN+rVV10": 6.09, "PBEsol": 6.2, "RPBE": 5.67}, "the_methods": "agree that it costs energy", "spread_eV": 0.53, "spread_%_of_r²SCAN's": 8.8, "moments_in_r²SCAN_μB": {"free F": 1, "the slab that is left": 0.0}}, "trials_in_r²SCAN": [{"kick_eV": 6.28, "outcome": "F comes clear, but would fall back", "after_fs": 57, "steps_calculated": 33, "highest_rise_Å": 2.75, "kinetic_energy_along_the_normal_eV": 1.05, "binding_that_remains_eV": 1.1, "spare_eV": -0.07, "gained_by_changes_of_spin_state_eV": 0.03, "drift_of_the_total_energy_%_of_the_kick": 0.3}, {"kick_eV": 6.625, "outcome": "F leaves", "after_fs": 52, "steps_calculated": 33, "highest_rise_Å": 2.76, "kinetic_energy_along_the_normal_eV": 1.47, "binding_that_remains_eV": 1.09, "spare_eV": 0.31, "gained_by_changes_of_spin_state_eV": 0.02, "drift_of_the_total_energy_%_of_the_kick": 1.1}, {"kick_eV": 8.742, "outcome": "F leaves", "after_fs": 39, "steps_calculated": 31, "highest_rise_Å": 2.77, "kinetic_energy_along_the_normal_eV": 3.64, "binding_that_remains_eV": 1.14, "spare_eV": 2.46, "gained_by_changes_of_spin_state_eV": 0.06, "drift_of_the_total_energy_%_of_the_kick": 0.5}], "the_slowest_flight_that_left": {"about": "In r²SCAN, after the kick of 6.625 eV. The rise, the kinetic energy and the pull are along the normal, for the centre of mass of the kicked atoms with any ligands that hung on them, less any that have broken away. Their moment is that within the PAW spheres, which hold only part of it.", "columns": ["fs", "rise_Å", "kinetic_energy_eV", "the_cell's_potential_energy_eV", "pull_back_eV_per_Å", "moment_μB"], "rows": [[6.85, 0.53, 5.15, 1.47, 3.6, 0.0], [14.96, 1.07, 3.46, 3.09, 2.66, 0.0], [23.1, 1.51, 2.46, 4.06, 1.9, 0.0], [34.72, 2.04, 1.8, 4.78, 0.8, 0.31], [47.89, 2.58, 1.52, 5.03, 0.37, 0.43]], "hardest_pull_eV_per_Å": 3.6, "at_a_rise_of_Å": 0.53, "as_F_comes_clear": {"angle_from_the_normal_deg": 0, "kinetic_energy_of_its_sideways_motion_eV": 0.0, "kinetic_energy_of_the_slab_eV": 0.19, "largest_move_of_an_atom_of_the_slab_Å": 0.13}}, "least_energy_of_a_particle_that_could_give_the_kick": {"about": "By the kinematics of one elastic head-on collision, from the r²SCAN threshold. They hold only for one direct hit from behind the atom, as by an electron that has crossed a thin foil, and aren't thresholds for a plasma's ions.", "an_ion_eV": {"He": 11.0, "Ne": 6.35, "Ar": 7.26, "Kr": 10.5, "Xe": 14.4}, "an_electron_keV": 52.3}, "tests_of_the_method": {"The frozen removal energy in r²SCAN on a shifted 4×4 mesh": {"eV": 6.04, "difference_eV": 0.01, "difference_%": 0.2}}, "structure": {"about": "In Å, with atoms counted from 0.", "cell": [[8.449, 0.0, 0.0], [0.0, 8.449, 0.0], [0.0, 0.0, 22.3]], "symbols": ["Ti", "Ti", "Ti", "Ti", "Ti", "Ti", "Ti", "Ti", "N", "N", "N", "N", "N", "N", "N", "N", "Ti", "Ti", "Ti", "Ti", "Ti", "Ti", "Ti", "Ti", "N", "N", "N", "N", "N", "N", "N", "N", "Ti", "Ti", "Ti", "Ti", "Ti", "Ti", "Ti", "Ti", "N", "N", "N", "N", "N", "N", "N", "N", "Ti", "Ti", "Ti", "Ti", "Ti", "Ti", "Ti", "Ti", "N", "N", "N", "N", "N", "N", "N", "N", "F", "F", "F", "F"], "positions": [[2.112, 4.224, 2.0], [4.224, 6.336, 2.0], [2.112, 0.0, 2.0], [4.224, 2.112, 2.0], [6.336, 4.224, 2.0], [0.0, 6.336, 2.0], [6.336, 0.0, 2.0], [0.0, 2.112, 2.0], [4.224, 4.224, 2.0], [6.336, 6.336, 2.0], [4.224, 0.0, 2.0], [6.336, 2.112, 2.0], [0.0, 4.224, 2.0], [2.112, 6.336, 2.0], [0.0, 0.0, 2.0], [2.112, 2.112, 2.0], [4.224, 4.224, 4.112], [6.336, 6.336, 4.112], [4.224, 0.0, 4.112], [6.336, 2.112, 4.112], [0.0, 4.224, 4.112], [2.112, 6.336, 4.112], [0.0, 0.0, 4.112], [2.112, 2.112, 4.112], [6.336, 4.224, 4.112], [0.0, 6.336, 4.112], [6.336, 0.0, 4.112], [0.0, 2.112, 4.112], [2.112, 4.224, 4.112], [4.224, 6.336, 4.112], [2.112, 0.0, 4.112], [4.224, 2.112, 4.112], [6.336, 4.224, 6.29], [0.0, 6.337, 6.29], [6.336, 0.0, 6.29], [0.0, 2.112, 6.29], [2.112, 4.224, 6.29], [4.224, 6.337, 6.29], [2.112, 0.0, 6.29], [4.224, 2.112, 6.29], [0.0, 4.224, 6.254], [2.112, 6.337, 6.293], [0.0, 0.0, 6.254], [2.112, 2.112, 6.293], [4.224, 4.224, 6.254], [6.336, 6.337, 6.293], [4.224, 0.0, 6.254], [6.336, 2.112, 6.293], [0.0, 4.224, 8.288], [2.112, 6.337, 8.642], [0.0, 0.0, 8.288], [2.112, 2.112, 8.642], [4.224, 4.224, 8.288], [6.337, 6.337, 8.642], [4.224, 0.0, 8.288], [6.336, 2.112, 8.642], [2.112, 4.224, 8.38], [4.224, 6.337, 8.38], [2.112, 0.0, 8.38], [4.224, 2.112, 8.38], [6.336, 4.224, 8.38], [0.0, 6.337, 8.38], [6.336, 0.0, 8.38], [0.0, 2.112, 8.38], [6.336, 6.337, 10.434], [6.336, 2.112, 10.434], [2.112, 6.337, 10.434], [2.112, 2.112, 10.434]], "held_atoms": [0, 1, 2, 3, 4, 5, 6, 7, 8, 9, 10, 11, 12, 13, 14, 15, 16, 17, 18, 19, 20, 21, 22, 23, 24, 25, 26, 27, 28, 29, 30, 31], "kicked_atoms": [64], "direction_of_the_kick": [0, 0, 1], "moves_of_over_0.2_Å_by_the_end_of_the_trial_at_6.625_eV": {"F 64": [0.0, 0.0, 2.76]}}, "notes_on_the_results": {"doubts": ["At 6.28 eV much binding remained where the trajectory stopped, 1.10 eV (17% of the kick). That usually means that the fragment still shares charge with the slab, which r²SCAN exaggerates. Any further loss to the slab is neglected.", "At 6.625 eV much binding remained where the trajectory stopped, 1.09 eV (16% of the kick). That usually means that the fragment still shares charge with the slab, which r²SCAN exaggerates. Any further loss to the slab is neglected."]}, "run_times": ["r²SCAN relaxation in VASP (68 atoms): 1,674 s on 32 vCPUs (AMD EPYC).", "single point in VASP (r²SCAN), 7 runs (67 to 68 atoms): 208 to 1,516 s each on 32 vCPUs (AMD EPYC, Intel Xeon).", "single points of a free atom or molecule in VASP, in several spin states (r²SCAN) (1 atoms): 45 s on 16 vCPUs (AMD EPYC).", "a leg of a r²SCAN trajectory in VASP, 6 runs (68 atoms): 1,923 to 5,069 s each on 32 vCPUs (AMD EPYC, Intel Xeon).", "single points in VASP (r²SCAN, r²SCAN+rVV10, PBEsol, RPBE), 2 runs (67 to 68 atoms): 297 to 461 s each on 32 vCPUs (AMD EPYC).", "single points of a free atom or molecule in VASP, in several spin states (r²SCAN, r²SCAN+rVV10, PBEsol, RPBE) (1 atoms): 59 s on 16 vCPUs (AMD EPYC).", "r²SCAN single point in VASP, with Bader's charges by critic2 (68 atoms): 201 s on 32 vCPUs (AMD EPYC)."]}